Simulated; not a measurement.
{"title": "A matched pair for the selective deposition of Mo: MoO₂Cl₂, with EtOH as the inhibitor, on oxidised Mo and on HfO₂", "precursor": "MoO₂Cl₂ [dichlorodioxomolybdenum]", "inhibitor": "EtOH [ethanol]", "co-reactant": "H₂ [hydrogen]", "series": ["Selective deposition: MoO₂Cl₂ [dichlorodioxomolybdenum], after EtOH [ethanol], on two surfaces. The first is each member in turn, and the second is amorphous HfO₂ with 6.7 OH per nm²", "Selective deposition: MoO₂Cl₂ [dichlorodioxomolybdenum], after each inhibitor, on two surfaces. The first is amorphous MoO₃ with 4.1 OH per nm² (a model of molybdenum's native oxide), and the second is amorphous HfO₂ with 6.7 OH per nm²"], "method": "Plane-wave PAW DFT, on periodic slabs. Learned potentials quenched any glass and proposed the poses and paths, and r²SCAN+rVV10 refined the lowest, so it gives the structures, bond lengths and charges. The other functionals' energies are single points on those structures, with hybrids only where the slab has a gap. A lower pose or path may exist, and only a few sorts of first reaction were searched. On a layer those were up to three sorts at what is left of the surface, and one attack on the inhibitor.", "known_errors": "Such calculations failed our test of whether they predict a measured selectivity. A kinetic rule, which we fixed beforehand, turned their energies into a call of growth on one surface, on the other, or with no selectivity. It was right for 22 of 50 published cases (44%), where always saying “no selectivity” is right for 25. Of the 25 selective cases it got 6 and had 3 backwards, and it called 9 of the other 25 selective. Where all the functionals agreed it was right for 19 of 38. On 24 further cases it got 11, as does that same guess. This tests the slabs, the energies and that rule together, and says nothing of any one energy's accuracy. The simpler comparisons of rates that are given here weren't tested themselves, and neither they nor the methods' agreement should be read as a forecast of whether or where a film grows. Each surface is one small, ideal patch, which is taken to stay as it is. A rate is that of the most reactive site that was found, however scarce, so a face with few such sites can seem as reactive as one with many. Steps, grain boundaries, dirt, later reactions, the precursor's decomposition in the gas and the growth of nuclei are left out, so a ratio of first steps' rates isn't a film's selectivity. This method's transition states missed our check against measurements: r²SCAN+rVV10 put 18 of 19, mostly of small molecules on silicon and metals, lower against the gas than experiments do, and was off by 0.38 eV on average (76% of their mean size, or 3.7 decades in a rate at 250 °C), and rev-vdW-DF2 by 0.30 eV (59%). A second check judged r²SCAN+rVV10's mean errors by pass marks that we fixed beforehand. Its measurements are mostly of small molecules, and its desorptions mostly of weakly bound ones, near 200 K. The 55 free-energy barriers to desorption from metals were 22% off, mostly too high, which passes, but is no better than guessing one value for all (rev-vdW-DF2 was 30% off, mostly too low, and misses). Without Au and Ag r²SCAN+rVV10's error is 32%, which would miss. The 31 on bare oxides and graphite were 18% off, which passes (rev-vdW-DF2 was 29% off, and misses). The 20 prefactors of desorption were 1.5 decades off, mostly too high, which only just passes, but is no better than guessing one value for all. The 16 free-energy barriers to a first reaction on metals were 26% off, mostly too low, which misses (rev-vdW-DF2 was 26% off, mostly too low, and misses). The 14 free-energy barriers to a layer's decomposition on metals were 51% off, mostly too high, which misses, and is no better than guessing one value for all (rev-vdW-DF2 was 50% off, and misses). The worst was four times too high, in a perfect layer that left its fragments no free site, and 3 more layers gave no value. The 10 chances that a precursor reacts at a collision were 4.2 decades off, too high in 8, which misses, and is no better than guessing one value for all (rev-vdW-DF2 was 4.0 decades off, too high in 8, and misses). About half of those references are our estimates from the dose that saturates a face, whereas the calculation is for its best site. The 12 chances that H₂ or CH₄ reacts at a collision with a metal were 1.6 decades off, too high in 12, which passes (rev-vdW-DF2 was 1.0 decades off, too high in 10, and passes). The 43 full layers' densities were 27% off, which misses. On metals the outcome was right for 42 of 43 molecules that react on heating, and 18 of 27 that leave whole, which misses. Another 5 of its slowest cases hadn't ended. No rate was checked for a precursor of Mo, Ru or Hf, on a native oxide, or for any precursor on a layer.", "definitions": "Energies are electronic ones, in eV, with no zero-point term. A binding energy, a top and a reaction energy count from the surface and the molecule apart, and are negative where they lie lower. A reaction's top is its highest saddle, or what stands in for one, and its products may lie higher still. Its barrier is that top above the whole molecule's bound state, as it's given. No barrier was searched between that state and the gas or a path's start, so the desorption barrier is taken as the binding's size. A reaction's values are those of the site where its path was followed, and its product may lie lower at another. A table of the fastest reaction's rates takes each method's own fastest at each temperature. But on a layer each reaction's way in from the gas was followed too, and gives the top where it's the harder step. A layer's loss counts from the intact layer, with any co-reactant apart. It's that of one of the better-held molecules, so a weaker one may go sooner, and the last ones later. A method that has no value for it is given r²SCAN+rVV10's in the fates. Those and the uptakes are a freshly dosed layer's, before any co-reactant. A star marks what is bound to the surface, and ·H a molecule or ligand that has taken up a hydrogen.", "rates": {"about": "Rates are by transition-state theory, from each named method's energies on r²SCAN+rVV10's structures, with a value for each temperature. The spread is the range of the methods' logarithms. rev-vdW-DF2 and optB88-vdW are close kin, so their agreement shows little. Gases are ideal, with their translation, rigid rotation, symmetry number and spin. Calculated vibrations are r²SCAN+rVV10's harmonic ones, of the whole molecule and of the surface's light atoms that it engages. A small imaginary one counts as real, and any under 50 cm⁻¹ is raised to that. Vibrations from the clean face are r²SCAN+rVV10's harmonic ones for the same sort of state without the inhibitor, so they leave out any entropy that crowding takes. Estimated vibrations come from a rule of ours, which turns a gas's rigid motions into soft vibrations and is fitted to calculated ones, so their prefactors are only typical ones. On 919 calculated states, most of them outside that fit, it misses the free energy's thermal part by 12% on average (about 13-fold in a rate at 280 °C), and by far more with bulky ligands, so it's shifted to match a like calculated state where there is one. Every site is taken to cover 0.2 nm², to match the calculated one, to ignore its neighbours and to trap each molecule that strikes it while it's empty. Desorption follows from that by detailed balance. “At once” marks a constant over kT/h, about 10¹³ s⁻¹, where this theory fails and no spread is given. A reaction's rate is how fast an unreacted site is converted for good, if that were its only reaction. A product can fall back until its by-product leaves, or until a further step uses it up, which is assumed to take a second. Only the time that a site spends unreacted is counted, so a rate can exceed that step's. A layer's group that leaves as a molecule counts as lost only once it's in the gas. The rate includes the wait for a molecule, so it can't exceed the collisions, and methods that all reach that limit may still differ on the barrier. Tunnelling, other conformers and a weakly bound molecule's free gliding are left out, so the spread isn't the whole error. These are single steps on an ideal face, and not rates of growth.", "celsius": [250, 400, 550], "pressures_Pa": {"precursor": 10, "inhibitor": 100, "co-reactant": 100}}, "surfaces": {"oxidised Mo": {"is": "amorphous MoO₃ with 4.1 OH per nm² (a model of molybdenum's native oxide)", "note": "This is one patch of 1.5 nm² of one glass, whose sites differ from each other and from other patches'. It has a hollow about 5 Å deep. All of its Mo is Mo(VI), where a real native oxide has lower oxides and the metal beneath it, which can take or give electrons.", "slab's_band_edges_from_the_vacuum_eV": {"r²SCAN+rVV10": {"highest_filled": -8.36, "lowest_empty": -6.07}, "HSE06-D3(BJ)": {"highest_filled": -9.15, "lowest_empty": -5.84}}}, "HfO₂": {"is": "amorphous HfO₂ with 6.7 OH per nm²", "note": "This is one patch of 1.2 nm² of one glass, whose sites differ from each other and from other patches'.", "slab's_band_edges_from_the_vacuum_eV": {"r²SCAN+rVV10": {"highest_filled": -5.69, "lowest_empty": -1.4}, "HSE06-D3(BJ)": {"highest_filled": -6.39, "lowest_empty": -1.07}}}}, "precursor_on_the_clean_surfaces": {"oxidised Mo": {"cell": "1.46 nm², 105 atoms before the gas, 1×1 k-points and 540 eV", "doubts": ["Some of these results are doubtful; see the notes after them."], "whole_molecule": {"held_by": "1 bond between its Mo and the face's O and 2 hydrogen bonds between its O and the face's H", "shortest_distances_Å": {"its Mo to the face's O": 2.22, "its O to the face's H": 1.77}, "its_most_stretched_bond": "Mo–O, by 4%", "bader_charge_of_the_bound_molecule_e": -0.01, "binding_energy_eV": {"r²SCAN+rVV10": -0.94, "rev-vdW-DF2": -0.75, "optB88-vdW": -0.94, "HSE06-D3(BJ)": -0.81, "ωB97M-V": -0.69, "spread": "0.25 eV (27%)"}, "vibrations": "calculated", "desorption": {"log10_prefactor_per_second_at_400_C": 17.4, "log10_rate_constant_per_second": {"r²SCAN+rVV10": [9.6, 11.3, 12.4], "rev-vdW-DF2": [11.4, 12.7, "at once"], "optB88-vdW": [9.5, 11.3, 12.4], "HSE06-D3(BJ)": [10.8, 12.3, 13.2], "ωB97M-V": [12.0, "at once", "at once"], "spread": [null, null]}}}, "fastest_reaction_by_r²SCAN+rVV10_at_400_C": {"equation": "O–H* + MoO₂Cl₂ → O–MoO₂Cl* + HCl", "doubts": ["Some of these results are doubtful; see the notes after them."], "sort": "exchange of its Cl with the face's O–H", "lengths_at_its_top_Å": {"O–H, parting": 1.4, "H–Cl, forming": 1.43, "Mo–O, forming": 1.93}, "reaction_energy_with_the_by_product_in_the_gas_eV": {"r²SCAN+rVV10": 0.02, "rev-vdW-DF2": 0.11, "optB88-vdW": -0.05, "HSE06-D3(BJ)": -0.19, "ωB97M-V": -0.05, "spread": "0.30 eV"}, "vibrations": "calculated and estimated", "log10_prefactor_per_second_at_400_C": 13.3, "notes_on_the_results": {"doubts": ["A constrained structure stands in for its transition state, so its rate is rough."]}}, "other_reactions": [{"equation": "MoO₂Cl₂ → MoO₂Cl* + Cl*", "doubts": ["Its top is the highest structure on the lowest way through all that DFT's search calculated, and may be no true saddle."], "r²SCAN+rVV10": {"reaction_energy_eV": -0.61}, "notes_on_the_results": {"doubts": ["At 400 °C its product mostly falls back."]}}, {"equation": "O–H* + MoO₂Cl₂ → O–MoOCl₂(OH)*", "no_result": "DFT followed it, but its top, its product or its rate was unsound, so its values are left out. As calculated it wasn't clearly faster than those that are given, though it might be."}], "notes_on_the_results": {"doubts": ["D3's coefficients for Mo switch near these structures, by a step of about 0.18 eV for each such atom, so HSE06-D3(BJ)'s values are less sure."]}}, "HfO₂": {"doubts": ["Some of these results are doubtful; see the notes after them."], "whole_molecule": {"held_by": "2 bonds between its Mo and the face's O, 1 bond between its O and the face's Hf, 1 hydrogen bond between its Cl and the face's H and 1 hydrogen bond between its O and the face's H", "shortest_distances_Å": {"its Mo to the face's O": 2.07, "its O to the face's Hf": 2.21, "its Cl to the face's H": 2.14}, "its_most_stretched_bond": "Mo–Cl, by 9%", "bader_charge_of_the_bound_molecule_e": -0.22, "binding_energy_eV": {"r²SCAN+rVV10": -1.92, "optB88-vdW": -1.7, "HSE06-D3(BJ)": -1.88, "ωB97M-V": -1.86}, "vibrations": "calculated", "desorption": {"log10_prefactor_per_second_at_400_C": 18.1, "log10_rate_constant_per_second": {"r²SCAN+rVV10": [0.8, 7.1], "rev-vdW-DF2": [4.8, 7.8, 9.7], "optB88-vdW": [3.0, 6.4, 8.5], "HSE06-D3(BJ)": [1.3, 5.0, 7.4], "ωB97M-V": [1.4, 7.5]}}}, "fastest_reaction_by_r²SCAN+rVV10_at_400_C": {"equation": "O–H* + MoO₂Cl₂ → O–MoO₂Cl* + HCl", "doubts": ["Some of these results are doubtful; see the notes after them."], "sort": "exchange of its Cl with the face's O–H", "lengths_at_its_top_Å": {"O–H, parting": 1.37, "H–Cl, forming": 1.44, "Mo–O, forming": 1.89}, "reaction_energy_with_the_by_product_in_the_gas_eV": {"r²SCAN+rVV10": -1.02, "rev-vdW-DF2": -0.77, "optB88-vdW": -0.89, "HSE06-D3(BJ)": -1.1, "ωB97M-V": -1.01, "spread": "0.33 eV (32%)"}, "the_same_with_the_product_settled_to_a_lower_form_which_the_rates_do_not_use_eV": {"r²SCAN+rVV10": -1.22, "rev-vdW-DF2": -0.93, "optB88-vdW": -1.05, "HSE06-D3(BJ)": -1.31, "ωB97M-V": -1.21, "spread": "0.38 eV (31%)"}, "desorption_barrier_of_the_by_product_eV": {"r²SCAN+rVV10": 0.36, "rev-vdW-DF2": 0.33, "optB88-vdW": 0.36, "HSE06-D3(BJ)": 0.38, "ωB97M-V": 0.28, "spread": "0.10 eV (28%)"}, "vibrations": "calculated", "log10_prefactor_per_second_at_400_C": 12.4, "notes_on_the_results": {"doubts": ["An approximate top stands in for its transition state, so its rate is rough.", "Its top is a saddle that a separate search of ours found, and wasn't converged again here."]}}, "other_reactions": [{"equation": "MoO₂Cl₂ → MoO₂Cl* + Cl*", "doubts": ["Some of these results are doubtful; see the notes after them."], "r²SCAN+rVV10": {"reaction_energy_eV": -1.87}, "notes_on_the_results": {"doubts": ["At 400 °C its product mostly falls back.", "One of its bonds parts where no saddle was located, so its saddle is that of another stage.", "Its saddle is very loose, or another motion's."]}}, {"equation": "O–H* + MoO₂Cl₂ → O–MoOCl₂(OH)*", "doubts": ["Some of these results are doubtful; see the notes after them."], "r²SCAN+rVV10": {"reaction_energy_eV": -1.96}, "notes_on_the_results": {"doubts": ["At 400 °C its product mostly falls back.", "Its reaction energy is that of a lower form of the product, to which no way was calculated."]}}], "notes_on_the_results": {"doubts": ["D3's coefficients for Mo switch near these structures, by a step of about 0.09 eV for each such atom, so HSE06-D3(BJ)'s values are less sure."]}}}, "inhibitor_on_the_clean_surfaces": {"oxidised Mo": {"cell": "1.46 nm², 105 atoms before the gas, 1×1 k-points and 540 eV", "doubts": ["Some of these results are doubtful; see the notes after them."], "whole_molecule": {"held_by": "2 hydrogen bonds between its O and the face's H and 1 hydrogen bond between its H and the face's O", "shortest_distances_Å": {"its O to the face's H": 1.65, "its H to the face's O": 1.81}, "bader_charge_of_the_bound_molecule_e": 0.07, "binding_energy_eV": {"r²SCAN+rVV10": -1.16, "rev-vdW-DF2": -1.1, "HSE06-D3(BJ)": -1.07, "ωB97M-V": -1.02}, "vibrations": "calculated", "desorption": {"log10_prefactor_per_second_at_400_C": 16.9, "log10_rate_constant_per_second": {"r²SCAN+rVV10": [6.9, 9.2, 10.5], "rev-vdW-DF2": [7.5, 9.6, 10.9], "optB88-vdW": [6.5, 8.8, 10.3], "HSE06-D3(BJ)": [7.8, 9.9, 11.1], "ωB97M-V": [8.3, 10.2, 11.4], "spread": [1.4, 1.1]}}}, "fastest_reaction_by_r²SCAN+rVV10_at_400_C": {"equation": "OH* + EtOH → OEt* + H₂O", "sort": "condensation of its O–H with the face's O–H group", "lengths_at_its_top_Å": {"O–H, parting": 1.3, "H–O, forming": 1.12, "Mo–O, forming": 1.97}, "vibrations": "calculated", "log10_prefactor_per_second_at_400_C": 12.6}, "other_reactions": [{"equation": "EtOH → OEt* + H*, by O–H scission", "doubts": ["Some of these results are doubtful; see the notes after them."], "r²SCAN+rVV10": {"reaction_energy_eV": -0.83}, "notes_on_the_results": {"doubts": ["At 400 °C its product mostly falls back.", "Another proposed path, which might be lower, came to nothing in DFT."]}}], "notes_on_the_results": {"doubts": ["D3's coefficients for Mo switch near these structures, by a step of about 0.17 eV for each such atom, so HSE06-D3(BJ)'s values are less sure."]}}, "HfO₂": {"whole_molecule": {"held_by": "1 bond between its O and the face's Hf and 1 hydrogen bond between its H and the face's O", "shortest_distances_Å": {"its O to the face's Hf": 2.28, "its H to the face's O": 1.73}, "its_most_stretched_bond": "O–H, by 4%", "bader_charge_of_the_bound_molecule_e": 0.01, "binding_energy_eV": {"rev-vdW-DF2": -1.04, "HSE06-D3(BJ)": -1.16, "ωB97M-V": -1.21}, "vibrations": "calculated", "desorption": {"log10_prefactor_per_second_at_400_C": 17.3, "log10_rate_constant_per_second": {"r²SCAN+rVV10": [7.0, 9.3, 10.7], "rev-vdW-DF2": [8.5, 10.5, 11.7], "optB88-vdW": [7.0, 9.3, 10.8], "HSE06-D3(BJ)": [7.3, 9.6, 11.0], "ωB97M-V": [6.9, 9.3, 10.7], "spread": [1.6, 1.0]}}}, "fastest_reaction_by_r²SCAN+rVV10_at_400_C": {"equation": "OH* + EtOH → OEt* + H₂O", "sort": "condensation of its O–H with the face's O–H group", "lengths_at_its_top_Å": {"O–H, parting": 1.18, "H–O, forming": 1.24, "Hf–O, forming": 2.22}, "desorption_barrier_of_the_by_product_eV": {"r²SCAN+rVV10": 0.97, "rev-vdW-DF2": 0.82, "optB88-vdW": 0.91, "HSE06-D3(BJ)": 0.85, "ωB97M-V": 0.98, "spread": "0.16 eV (16%)"}, "vibrations": "calculated", "log10_prefactor_per_second_at_400_C": 13.1}, "other_reactions": [{"equation": "EtOH → OEt* + H*, by O–H scission", "r²SCAN+rVV10": {"reaction_energy_eV": -1.04}, "notes_on_the_results": {"doubts": ["At 400 °C its product mostly falls back."]}}]}}, "inhibitor_layers": {"oxidised Mo": {"form": "a layer of C₂H₅O from EtOH, held by O–Mo bonds, in place of some of the face's OH (EtOH + OH* → C₂H₅O* + H₂O)", "doubts": ["Some of these results are doubtful; see the notes after them."], "molecules_in_the_cell": 5, "molecules_per_nm2": 3.4, "bonds_to_the_face": {"O–Mo": {"mean_Å": 1.92}}, "share_of_the_face_hidden_from_above": 0.58, "widest_opening_from_above_Å": 3.5, "widest_opening_with_one_missing_Å": 5.2, "face's_protons_left_in_the_cell": {"O–H": 1}, "energy_of_adding_the_first_eV": {"r²SCAN+rVV10": -0.36, "rev-vdW-DF2": -0.35, "optB88-vdW": -0.41, "HSE06-D3(BJ)": -0.39, "ωB97M-V": -0.34, "spread": "0.07 eV (19%)"}, "loss_by_heat": {"equation": "C₂H₅O* → C₂H₄O + H*", "doubts": ["Some of these results are doubtful; see the notes after them."], "reaction_energy_with_the_by_product_in_the_gas_eV": {"r²SCAN+rVV10": 1.26, "rev-vdW-DF2": 1.47, "optB88-vdW": 1.59}, "vibrations": "calculated and estimated", "log10_rate_per_molecule_per_second": {"r²SCAN+rVV10": [2.2, 4.8, 6.4], "rev-vdW-DF2": [3.2, 5.5, 7.0], "optB88-vdW": [6.9], "HSE06-D3(BJ)": [6.3]}, "notes_on_the_results": {"doubts": ["A constrained structure stands in for its transition state, so its rate is rough.", "D3's coefficients for Mo switch near these structures, by a step of about 0.17 eV for each such atom, so HSE06-D3(BJ)'s values are less sure.", "The layer is crowded, in that its weakest molecule gains 0.3 eV less than a lone one in r²SCAN+rVV10. Any one molecule's loss can relieve that, so a fast loss may only thin the layer."]}}, "loss_by_H₂": {"equation": "C₂H₅O* + H₂ → EtOH + H*", "doubts": ["Some of these results are doubtful; see the notes after them."], "reaction_energy_with_the_by_product_in_the_gas_eV": {"r²SCAN+rVV10": 1.77, "rev-vdW-DF2": 1.66, "optB88-vdW": 1.85, "HSE06-D3(BJ)": 1.57, "ωB97M-V": 1.84, "spread": "0.28 eV (16%)"}, "vibrations": "calculated", "log10_rate_per_molecule_per_second": {"r²SCAN+rVV10": [-10.9, -7.8, -5.8], "rev-vdW-DF2": [-11.1, -8.0, -5.9], "optB88-vdW": [-11.4, -8.1, -6.1], "HSE06-D3(BJ)": [-12.1, -8.7, -6.5], "ωB97M-V": [-12.7, -9.1, -6.9], "spread": [1.3, 1.1]}, "notes_on_the_results": {"doubts": ["D3's coefficients for Mo switch near these structures, by a step of about 0.17 eV for each such atom, so HSE06-D3(BJ)'s values are less sure.", "The layer is crowded, in that its weakest molecule gains 0.3 eV less than a lone one in r²SCAN+rVV10. Any one molecule's loss can relieve that, so a fast loss may only thin the layer."]}}, "notes_on_the_results": {"doubts": ["D3's coefficients for Mo switch near these structures, by a step of about 0.17 eV for each such atom, so HSE06-D3(BJ)'s values are less sure."]}}, "HfO₂": {"form": "a layer of C₂H₅O from EtOH, held by O–Hf bonds, in place of some of the face's OH (EtOH + OH* → C₂H₅O* + H₂O)", "molecules_in_the_cell": 7, "molecules_per_nm2": 5.9, "height_Å": 2.4, "bonds_to_the_face": {"O–Hf": {"for_each_molecule": 1.7, "mean_Å": 2.14}}, "share_of_the_face_hidden_from_above": 0.85, "widest_opening_from_above_Å": 3.0, "widest_opening_with_one_missing_Å": 3.3, "face's_protons_left_in_the_cell": {"O–H": 1}, "energy_of_adding_the_first_eV": {"r²SCAN+rVV10": -0.16, "rev-vdW-DF2": -0.15, "optB88-vdW": -0.19, "HSE06-D3(BJ)": -0.18, "ωB97M-V": -0.16, "spread": "0.04 eV (25%)"}, "loss_by_heat": {"equation": "C₂H₅O* + H* → EtOH", "reaction_energy_with_the_by_product_in_the_gas_eV": {"r²SCAN+rVV10": 1.13, "rev-vdW-DF2": 0.88, "optB88-vdW": 1.02, "HSE06-D3(BJ)": 1.08, "ωB97M-V": 1.12, "spread": "0.25 eV (22%)"}, "vibrations": "calculated", "log10_rate_per_molecule_per_second": {"r²SCAN+rVV10": [8.0, 9.9, 10.7], "rev-vdW-DF2": [9.7, 10.6, 11.2], "optB88-vdW": [8.9, 10.4, 11.1], "HSE06-D3(BJ)": [8.4, 9.9, 10.7], "ωB97M-V": [7.9, 9.5, 10.3], "spread": [1.1, 0.9]}, "notes_on_the_results": {"doubts": ["The step C₂H₅O* + H* → EtOH uses up a cell's 1 remaining acidic H, so by itself it can take at most 1 of its 7 molecules, and only thins the layer."]}}, "loss_by_H₂": {"equation": "C₂H₅O* + H₂ → EtOH + H*", "reaction_energy_with_the_by_product_in_the_gas_eV": {"r²SCAN+rVV10": 1.65, "rev-vdW-DF2": 1.55, "optB88-vdW": 1.73, "HSE06-D3(BJ)": 1.49, "ωB97M-V": 1.58, "spread": "0.24 eV (15%)"}, "vibrations": "calculated", "log10_rate_per_molecule_per_second": {"r²SCAN+rVV10": [-8.0, -3.0], "rev-vdW-DF2": [-7.5, -4.9, -3.3], "optB88-vdW": [-8.8, -3.5], "HSE06-D3(BJ)": [-7.0, -4.5, -3.0], "ωB97M-V": [-7.7, -3.5]}}}}, "precursor_on_a_full_layer": {"oxidised Mo": {"note": "These take the layer as given, though r²SCAN+rVV10 doesn't show it to stay at 250 or 400 or 550 °C.", "cell": "1.46 nm², with 135 atoms in the slab and its layer, 1×1 k-points and a cutoff of 540 eV", "doubts": ["Some of these results are doubtful; see the notes after them."], "not_searched": ["The clean face's reaction O–H* + MoO₂Cl₂ → O–MoOCl₂(OH)* wasn't searched here.", "The clean face's reaction MoO₂Cl₂ → MoO₂Cl* + Cl* wasn't searched here."], "whole_molecule": {"held_by": "bonding of its Mo to the face's O", "shortest_distances_Å": {"its Mo to the face's O": 2.34}, "height_of_its_Mo_above_the_undisturbed_layer's_highest_heavy_atom_Å": -0.6, "bader_charge_of_the_bound_molecule_e": -0.03, "binding_energy_eV": {"r²SCAN+rVV10": -0.85, "rev-vdW-DF2": -0.64, "optB88-vdW": -0.86, "HSE06-D3(BJ)": -0.84, "ωB97M-V": -0.74, "spread": "0.22 eV (26%)"}, "vibrations": "estimated", "desorption": {"log10_prefactor_per_second_at_400_C": 18.1, "log10_rate_constant_per_second": {"r²SCAN+rVV10": [10.2, 12.0, 13.1], "rev-vdW-DF2": [12.2, "at once", "at once"], "optB88-vdW": [10.1, 11.9, 13.0], "HSE06-D3(BJ)": [10.3, 12.1, 13.1], "ωB97M-V": [11.2, 12.8, "at once"], "spread": [null, null]}}}, "notes_on_the_results": {"doubts": ["D3's coefficients for Mo switch near these structures, by a step of about 0.17 eV for each such atom, so HSE06-D3(BJ)'s values are less sure."]}}, "HfO₂": {"note": "These take the layer as given, though r²SCAN+rVV10 doesn't show it to stay at 250 or 400 or 550 °C.", "not_searched": ["The clean face's reaction O–H* + MoO₂Cl₂ → O–MoOCl₂(OH)* wasn't searched here."], "whole_molecule": {"held_by": "no bond or hydrogen bond, going by distances", "shortest_distances_Å": {"its Mo to an inhibitor's H": 2.87}, "height_of_its_Mo_above_the_undisturbed_layer's_highest_heavy_atom_Å": -0.6, "bader_charge_of_the_bound_molecule_e": -0.02, "binding_energy_eV": {"r²SCAN+rVV10": -0.54, "rev-vdW-DF2": -0.46, "optB88-vdW": -0.69, "HSE06-D3(BJ)": -0.74, "spread": "0.28 eV (52%)"}, "vibrations": "estimated", "desorption": {"log10_rate_constant_per_second": {"r²SCAN+rVV10": [12.6, "at once", "at once"], "rev-vdW-DF2": ["at once", "at once", "at once"], "optB88-vdW": [11.1, 12.3, 13.1], "HSE06-D3(BJ)": [10.7, 12.0, 12.8]}}}, "other_reactions": [{"equation": "MoO₂Cl₂ → MoO₂Cl* + Cl*", "doubts": ["Some of these results are doubtful; see the notes after them."], "r²SCAN+rVV10": {"reaction_energy_eV": 0.34}, "notes_on_the_results": {"doubts": ["At 400 °C its product mostly falls back.", "Other bonds changed too, or an inhibitor was pushed up, and the energies include that."]}}]}}, "precursor_on_a_layer_with_one_molecule_missing": {"oxidised Mo": {"note": "These take the layer as given, though r²SCAN+rVV10 doesn't show it to stay at 250 or 400 or 550 °C.", "cell": "1.46 nm², with 129 atoms in the slab and its layer, 1×1 k-points and a cutoff of 540 eV", "doubts": ["Some of these results are doubtful; see the notes after them."], "not_searched": ["The clean face's reaction O–H* + MoO₂Cl₂ → O–MoOCl₂(OH)* wasn't searched here.", "The clean face's reaction MoO₂Cl₂ → MoO₂Cl* + Cl* wasn't searched here."], "whole_molecule": {"held_by": "bonding of its Mo to the face's O", "shortest_distances_Å": {"its Mo to the face's O": 2.43}, "bader_charge_of_the_bound_molecule_e": -0.01, "binding_energy_eV": {"r²SCAN+rVV10": -0.8, "rev-vdW-DF2": -0.62, "optB88-vdW": -0.88, "HSE06-D3(BJ)": -0.78, "ωB97M-V": -0.74, "spread": "0.26 eV (32%)"}, "vibrations": "estimated", "desorption": {"log10_prefactor_per_second_at_400_C": 18.1, "log10_rate_constant_per_second": {"r²SCAN+rVV10": [10.7, 12.3, "at once"], "rev-vdW-DF2": [12.4, "at once", "at once"], "optB88-vdW": [9.9, 11.8, 12.9], "HSE06-D3(BJ)": [10.9, 12.5, "at once"], "ωB97M-V": [11.3, 12.8, "at once"], "spread": [null, null]}}}, "notes_on_the_results": {"doubts": ["The search took the layer to a lower form. Relaxed alone in r²SCAN+rVV10, it lies 0.07 eV lower for the bound precursor, and that energy counts from it. No barrier to the layer's change was calculated.", "D3's coefficients for Mo switch near these structures, by a step of about 0.18 eV for each such atom, so HSE06-D3(BJ)'s values are less sure."]}}}}